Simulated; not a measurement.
{"formula": "Rb4NaNp3S8", "space_group": "R-3m", "property": "orbital make-up of the electronic states", "method": {"name": "r²SCAN+rVV10, with Löwdin's projections of the states", "program": "our DFT code", "known_error": "In our tests on 61 crystals, our DFT code and VASP agreed within 0.05 eV on a centre and 1 point on a share nine times in ten, but another choice of orbitals often changes a share by 10 to 60% of itself, and typically moves a centre by 0.1 eV, or by 0.3 for an early metal's d and 0.7 for a metal's p."}, "notes": ["Our DFT code projects the states on free atoms' orbitals, made orthogonal by Löwdin's method, and our own script averages over energy, so counts and shares are approximate.", "A shell's centre is the mean energy of the middle 80% of its filled states, over all its element's atoms, and its marks are the means around their 10% and 90% points. Its count includes its share of the bonds, so a formally empty shell has one too.", "Energies are from the Fermi level, and states are counted down to −12 eV, or −17 for Rb 4p, Np 6d and S 3p. A shell may have gaps between its marks, so its centre is a mean and needn't be a level. Weight in a distant band can pull a mark far out, and the centre too.", "In reality the 5f states of Np are much changed by spin–orbit coupling and by correlation, which are left out, so their figures are only a rough guide.", "Densities of states are of both spins, and are converged to about 5%, except beside narrow peaks and in dips. Those at the Fermi level are averaged over about 0.1 eV, so beside a steep edge they take in its tail.", "The empty d shell of Rb isn't projected on, though those of Ca, Sr and Ba are. So the other atoms' figures take in part of that weight, and can read up to about a fifth higher than they would beside one of those three.", "The rest of the states lies in shells that aren't named, such as most elements' outer s, or in no orbital, as between the atoms. Most metals' empty p shells aren't projected on, so their neighbours' counts and shares take in part of that weight.", "The d shell of Np is wide enough to take in part of the neighbours' states, so its weight in the filled states and at the Fermi level can be too high.", "These states are calculated without spin–orbit coupling, which would split Rb 4p.", "The remaining notes are on the crystal's structure and ground state.", "A partly filled 5f shell has several states in r²SCAN, and a calculation can end in one that is up to 0.1 eV per atom above the lowest, with another gap and another ranking of the magnetic orders.", "The ground state's moments on neptunium are the spins alone, without the orbital moments that spin–orbit coupling brings. The real moments on neptunium, and their order, may be quite different, or they may vanish.", "r²SCAN+rVV10 can give a metal moments that are too large, or that the real one lacks, and can choose the wrong order."], "caution": "The crystal's structure or ground state is in some doubt; see the notes after the results.", "structure": {"cell": {"a": 8.241, "c": 22.694}, "sites": [["Rb", "3a", 0, 0, 0], ["Rb", "9e", 0.5, 0, 0], ["Na", "3b", 0, 0, 0.5], ["Np", "9d", 0.5, 0, 0.5], ["S", "6c", 0, 0, 0.2322], ["S", "18h", 0.1577, 0.8423, 0.1026]], "relaxed_in": "r²SCAN+rVV10", "starting_structure": "a calculated one from the Alexandria database"}, "values": {"filled_shells": {"Rb 4p": {"electrons_per_atom": 6.0, "centre_eV": -11.51, "lower_mark_eV": -12.2, "upper_mark_eV": -10.9}, "Np 6d": {"electrons_per_atom": 2.2, "centre_eV": null, "lower_mark_eV": null, "upper_mark_eV": -2.3}, "Np 5f": {"electrons_per_atom": 4.0, "centre_eV": -1.15, "lower_mark_eV": -2.5, "upper_mark_eV": -0.4}, "S 3p": {"electrons_per_atom": 4.8, "centre_eV": -2.67, "lower_mark_eV": -3.8, "upper_mark_eV": -1.7}}, "states_at_the_fermi_level_per_eV_per_atom": 0.25, "mean_states_per_eV_per_atom_in_ranges_from_the_fermi_level": {"−1.5 to 0 eV": 0.43, "−0.3 to 0 eV": 0.22, "0 to 0.3 eV": 0.13, "0 to 1.5 eV": 0.51}, "shares_at_the_fermi_level_percent": {"Np 5f": 85, "S 3p": 9, "Np 6d": 4, "the rest": 3}, "states_at_the_fermi_level_per_eV_per_atom_of_its_element": {"Np 6d": 0.051, "Np 5f": 1.15, "S 3p": 0.045}}, "ground_state": {"method": "r²SCAN+rVV10", "program": "our DFT code", "energy_above_hull_meV_per_atom": 14, "magnetic_order": "ferromagnetic", "kind_of_order_is_decided_in_this_method": false}, "notes_on_the_results": {"notes": ["Part of Np 6d lies far down, among the s bands, which pull its lower mark down to −12.6 eV, and can pull its centre too, which comes out at −4.64 eV, so neither is given as a value.", "Within 1.5 eV of the Fermi level the density of states, per eV and atom and averaged over about 0.1 eV, is highest (1.42) at +1.40 eV. Within 1.5 eV of the Fermi level it is lowest (0.023) at −0.25 eV.", "The remaining notes are on the crystal's structure and ground state.", "The magnetic order is undecided, since no other order was obtained on this structure.", "A distortion to a lower symmetry shifts atoms by up to 0.04 Å, which is averaged out in the structure that is given.", "The ground state's Fermi level lies about 0.2 eV above a gap of about 0.3 eV, with 1 electron between them for every 16 atoms. r²SCAN puts the filled 5f levels of neptunium too high and the empty ones too low, which can close a gap, and then makes its magnetic order unreliable.", "Spin–orbit coupling takes the ground state's density of states at the Fermi level from 0.25 to 0.33 per eV per atom."]}, "run_times": {"this_property": ["Our DFT code, r²SCAN+rVV10 single point with density of states (16 atoms, 180 k-points, 1,089-point k-mesh for the density of states, spin-polarised): 8.4 min on 16 vCPUs (Intel Xeon)."]}}